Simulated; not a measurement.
{"formula": "EuB6", "space_group": "Pm-3m", "property": "surface energy and work function", "of": {"face": "(1 1 1)", "termination": "3 B, with Eu at 0.48 Å beneath it as cut"}, "method": {"name": "r²SCAN on a slab", "program": "dft", "known_error": "In our r²SCAN tests on four faces of Fe and Ni, work functions were 0.25 to 1.0 eV too low, and Fe's mean surface energy matched measurement; other magnets' are untested."}, "notes": ["The slab was started in the crystal's magnetic order, and no other was tried at the face.", "The surface stress is rough: in our test on one face of a metal, it went from 0.8 to 1.9 N/m with the mesh and the thickness.", "The moments are sizes, for each element's outermost atoms, however deep those lie. Each is within a sphere whose radius is about 0.4 of its atom's shortest bond, so a change in that bond at the face changes the value by that alone.", "The cut breaks 40.2 Eu–B (3.05 Å) and 20.1 B–B (1.75 Å) bonds per nm², for the two new faces together.", "The slab is bare and stoichiometric. A learned potential (PET-OMat) chose its cut and starting positions, from which r²SCAN relaxed it. A reconstruction may have been missed, and no other thickness was tried.", "The remaining notes are on the crystal's structure and ground state.", "r²SCAN puts Eu's filled 4f levels too high, which narrows the gap of a compound of divalent Eu or closes it, and its volume can be 5% too small. It also binds trivalent Eu too weakly, by about 0.6 eV for each Eu atom beyond its usual error, in our test against measurement.", "r²SCAN can choose the wrong magnetic order in a metal."], "caution": "The crystal's structure or ground state is in some doubt; see the notes after the results.", "values": {"surface_energy_J_per_m2": 1.96, "work_function_eV": 4.41, "tensile_surface_stress_averaged_over_directions_N_per_m": 0.8, "outer_atoms_move_out_from_slab_middle_A": {"B": -0.18}, "moment_within_spheres_of_topmost_atoms_μB": {"Eu": 6.62}, "their_moment_within_spheres_in_the_crystal_μB": {"Eu": 6.73}}, "measured": ["Measured on EuB6 (Pm-3m): work function 4.89 eV (298 K).", "Measured on EuB6 (Pm-3m): work function 4.9 eV (thermionic constant term, thermionic emission).", "Measured on EuB6 (Pm-3m): work function 4.9 eV (probably apparent work function, thermionic emission)."], "structure": {"cell": {"a": 4.153}, "sites": [["Eu", "1a", 0, 0, 0], ["B", "6f", 0.2016, 0.5, 0.5]], "relaxed_in": "r²SCAN", "starting_structure": "a measured one from the Crystallography Open Database", "slab": {"atoms": 140, "thickness_A": 12.0, "surface_cell": {"a": 5.87, "b": 20.34, "gamma": 90.0}}}, "ground_state": {"method": "r²SCAN", "program": "dft", "energy_above_hull_meV_per_atom": 0, "magnetic_order": "antiferromagnetic", "kind_of_order_is_decided_in_this_method": false}, "notes_on_the_results": {"notes": ["The remaining notes are on the crystal's structure and ground state.", "The magnetic order is undecided, since the lowest states are too close to rank with confidence."]}, "run_times": {"this_property": ["The learned potential PET-OMat, first guess at the structure, which DFT may not use (28 atoms): 11 s on 4 vCPUs (AMD EPYC).", "The learned potential PET-OMat, screening and relaxations of candidate slabs, 5 runs: from 11 s (at most 96 atoms) to 4.6 min (at most 200 atoms, 4 faces) on 16 vCPUs, summing to 9.1 min.", "r²SCAN relaxation in a fixed cell, 4 runs (spin-polarised, cell with vacuum): from 39 s (28 atoms, 81 k-points, 7 steps) to 3.2 min (112 atoms, 21 k-points, 7 steps) on 16 vCPUs (AMD EPYC), summing to 8.6 min.", "r²SCAN single point, 8 runs (spin-polarised): from 28 s (28 atoms, 784 k-points) to 4.4 min (112 atoms, 40 k-points, cell with vacuum) on 16 vCPUs (AMD EPYC), summing to 17 min.", "Together these used 9.2 vCPU-hours.", "These runs were for 4 cuts of its faces together."]}}